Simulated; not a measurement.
{"formula": "Pb2Se5", "space_group": "P1", "property": "phonon spectrum", "method": {"name": "harmonic phonons by finite displacements in r²SCAN+rVV10", "program": "The DFT code for the forces and phonopy 4.13 for the dynamical matrices, with our own scripts for the force constants, their interpolation and the sums", "known_error": "In our tests of r²SCAN on insulators without moments, the highest optical frequency at Γ, without any longitudinal shift, was typically 1.3% from the measured one (91 crystals) and the entropy at 298 K 1.2% (62), with nine in ten within about 6 and 4%, but one soft polar mode was 30% too low. Those tests had phonopy's usual interpolation, and not this one, which hasn't been tested against measurement. It's least sure for the softest sound waves, which it can make too stiff or too soft, and so for the displacements, above all in layers, chains or molecules."}, "notes": ["The force constants are from frozen waves at 8 distinct wavevectors, on a superlattice that is at least 10 Å across.", "The LO–TO splitting is from Born charges and ε∞ found by perturbation theory with r²SCAN.", "The optical frequencies at Γ are without the shift of the longitudinal modes.", "The sums over the modes are given whether or not the crystal survives to each temperature, and leave out anharmonicity and thermal expansion.", "An instability between the calculated wavevectors could be missed, as could a weak one to a uniform strain.", "The Debye temperature is that of a Debye spectrum with the same mean frequency, and can lie far from the usual one, which rests on the sound waves.", "Wavevectors q are in the reciprocal axes of the conventional cell.", "The vibrations are calculated without spin–orbit coupling, which can shift them with such heavy atoms.", "The remaining notes are on the crystal's structure and ground state.", "The ground state's two gaps alone don't show whether spin–orbit coupling has inverted the bands.", "Without spin–orbit coupling, the gap in r²SCAN+rVV10 of a compound of Pb, Bi or Po can be far wider than the real one, as it is in PbTe and Bi₂Te₃."], "caution": "The crystal's structure or ground state is in some doubt; see the notes after the results.", "structure": {"cell": {"a": 5.412, "b": 6.06, "c": 6.213, "alpha": 95.35, "beta": 94.67, "gamma": 106.42}, "sites": [["Pb", "1a", 0, 0, 0], ["Pb", "1a", 0.2205, 0.483, 0.4666], ["Se", "1a", -0.0156, -0.0627, 0.4948], ["Se", "1a", 0.1411, 0.5626, 0.99], ["Se", "1a", 0.5566, 0.5569, 0.8929], ["Se", "1a", 0.5732, 0.246, 0.2475], ["Se", "1a", 0.5778, 1.0054, 0.5402]], "relaxed_in": "r²SCAN+rVV10", "starting_structure": "a calculated one from the Alexandria database"}, "values": {"has_imaginary_modes": false, "highest_frequency_cm-1": 262, "optical_frequencies_at_gamma_cm-1": [32, 40, 46, 48, 54, 62, 65, 71, 80, 85, 94, 110, 116, 128, 143, 204, 234, 250], "highest_longitudinal_frequency_at_gamma_cm-1": 251, "frequencies_at_zone_boundary_cm-1": {"q = (0, 1/2, 0)": [24, 29, 35, 39, 50, 54, 58, 60, 65, 72, 78, 88, 98, 106, 113, 123, 136, 140, 206, 235, 251], "q = (1/2, 0, 0)": [25, 29, 32, 36, 47, 50, 53, 63, 69, 77, 82, 85, 94, 101, 108, 111, 121, 143, 207, 255, 261], "q = (0, 0, 1/2)": [26, 27, 32, 40, 49, 56, 59, 63, 73, 80, 90, 97, 101, 108, 115, 120, 133, 149, 204, 234, 250], "q = (1/2, 1/2, 1/2)": [27, 35, 42, 45, 50, 56, 62, 68, 76, 79, 92, 96, 102, 105, 116, 118, 135, 157, 207, 254, 261], "q = (1/2, 0, 1/2)": [28, 32, 39, 46, 56, 58, 64, 66, 79, 88, 89, 93, 103, 110, 112, 115, 131, 149, 207, 255, 262], "q = (0, 1/2, 1/2)": [28, 38, 40, 43, 50, 55, 60, 69, 74, 82, 92, 102, 103, 110, 120, 121, 138, 143, 205, 235, 250], "q = (1/2, 1/2, 0)": [29, 31, 33, 39, 43, 52, 60, 62, 69, 80, 87, 88, 94, 103, 110, 119, 134, 150, 207, 254, 261]}, "dispersion_cm-1": {"(ζ, 0, 0)": {"ζ = 0": [0, 0, 0, 32, 42, 48, 54, 58, 64, 71, 73, 84, 85, 95, 111, 118, 131, 147, 204, 235, 250], "ζ = 1/8*": [11, 13, 24, 33, 41, 48, 54, 58, 64, 71, 74, 82, 88, 97, 111, 117, 129, 146, 205, 238, 252], "ζ = 1/4*": [20, 23, 32, 38, 44, 50, 53, 59, 67, 72, 77, 82, 91, 98, 110, 115, 125, 144, 206, 245, 256], "ζ = 3/8*": [24, 28, 32, 37, 47, 51, 52, 62, 69, 75, 80, 84, 93, 100, 109, 112, 122, 143, 207, 252, 260], "ζ = 1/2": [25, 29, 32, 36, 47, 50, 53, 63, 69, 77, 82, 85, 94, 101, 108, 111, 121, 143, 207, 255, 261]}, "(0, ζ, 0)": {"ζ = 0": [0, 0, 0, 32, 40, 47, 49, 54, 63, 71, 79, 82, 87, 110, 113, 123, 133, 144, 206, 235, 250], "ζ = 1/8*": [10, 12, 23, 34, 41, 48, 49, 56, 63, 71, 79, 83, 88, 110, 113, 123, 134, 143, 206, 235, 250], "ζ = 1/4*": [18, 21, 35, 41, 43, 49, 53, 58, 62, 71, 79, 86, 91, 110, 112, 123, 135, 141, 206, 235, 251], "ζ = 3/8*": [23, 27, 35, 40, 50, 53, 56, 60, 63, 72, 78, 89, 95, 108, 112, 123, 136, 140, 206, 235, 251], "ζ = 1/2": [24, 29, 35, 39, 50, 54, 58, 60, 65, 72, 78, 88, 98, 106, 113, 123, 136, 140, 206, 235, 251]}, "(0, 0, ζ)": {"ζ = 0": [0, 0, 0, 32, 41, 47, 52, 62, 65, 69, 72, 80, 94, 109, 116, 127, 128, 151, 206, 234, 250], "ζ = 1/8*": [10, 10, 22, 35, 40, 47, 57, 61, 65, 71, 76, 83, 95, 108, 115, 126, 128, 150, 205, 234, 250], "ζ = 1/4*": [18, 19, 35, 38, 44, 49, 60, 61, 68, 75, 85, 89, 96, 107, 113, 124, 130, 150, 205, 234, 250], "ζ = 3/8*": [23, 24, 34, 40, 48, 54, 59, 63, 71, 78, 89, 96, 100, 107, 113, 122, 132, 149, 205, 234, 250], "ζ = 1/2": [26, 27, 32, 40, 49, 56, 59, 63, 73, 80, 90, 97, 101, 108, 115, 120, 133, 149, 204, 234, 250]}}, "density_of_states": {"bin_width_cm-1": 20, "percent_of_modes": [1, 14, 17, 15, 14, 14, 6, 5, 0, 0, 5, 2, 7, 1]}, "mean_frequency_cm-1": 101, "mean_frequency_by_element_cm-1": {"Pb": 53, "Se": 119}, "debye_temperature_of_the_mean_frequency_K": 193, "widest_gap_cm-1": 47, "branch_groups": [{"branches": 18, "range_cm-1": [0, 157], "kinetic_energy_percent": {"Se": 67, "Pb": 33}}, {"branches": 1, "range_cm-1": [204, 208], "kinetic_energy_percent": {"Se": 100}}, {"branches": 2, "range_cm-1": [234, 262], "kinetic_energy_percent": {"Se": 100}}], "zero_point_energy_meV_per_atom": 18.7, "vibrational_free_energy_meV_per_atom": {"50 K": 17, "100 K": 8, "200 K": -25, "298 K": -69, "600 K": -250, "1000 K": -549}, "vibrational_entropy_J_per_K_mol_atoms": {"50 K": 10.9, "100 K": 23.1, "200 K": 38.5, "298 K": 48.1, "600 K": 65.3, "1000 K": 78.0}, "isochoric_heat_capacity_J_per_K_mol_atoms": {"50 K": 14.4, "100 K": 20.5, "200 K": 23.5, "298 K": 24.3, "600 K": 24.8, "1000 K": 24.9}, "isochoric_specific_heat_at_298_K_J_per_g_K": 0.21, "mean_on_site_force_constant_N_per_m": {"Pb": 43, "Se": 86}, "rms_displacement_along_one_axis_at_298_K_Å": {"Pb": 0.146, "Se": 0.128}, "rms_displacement_along_one_axis_at_0_K_Å": {"Pb": 0.043, "Se": 0.049}, "rms_displacement_by_axis_at_298_K_Å": {"Pb": {"a": 0.164, "b": 0.137, "c": 0.136}, "Se": {"a": 0.117, "b": 0.132, "c": 0.132}}}, "ground_state": {"method": "r²SCAN+rVV10", "program": "dft", "energy_above_hull_meV_per_atom": 88, "magnetic_order": "none"}, "notes_on_the_results": {"notes": ["For the interpolation, each force constant, apart from the dipoles' part, which is summed by Ewald's method, is shared among its pair's periodic images, with weights that fall as the seventh power of their distance, and the shares are then adjusted to meet Born and Huang's conditions of rotational invariance and zero stress. That leaves the modes at the superlattice's own wavevectors as they were calculated.", "The zone's boundary is listed only where a wave doubles the cell. The softest mode there has 78% of its kinetic energy on Pb and 22% on Se. Pb moves furthest.", "The dispersion's lines are in the reciprocal axes of the conventional cell, and run from Γ up to the wave that doubles the primitive cell. A point with * is interpolated, which is least sure for the lowest branches, and can make a real mode imaginary, or an imaginary one real. At ζ = 0 the longitudinal modes have their shift for that direction.", "The remaining notes are on the crystal's structure and ground state.", "The crystal's relaxation moved far from the starting structure."]}, "run_times": {"this_property": ["r²SCAN+rVV10 single point, 190 runs: from 9 s (7 atoms, 288 k-points) to 45 s (14 atoms, 144 k-points) on 16 vCPUs, summing to 82 min.", "r²SCAN DFPT permittivity and Born charges with their ground state (7 atoms, 210 k-points, 441-point k-mesh for the density and further k-points of its own for the field's response): 3.1 min on 16 vCPUs (AMD EPYC).", "phonopy, phonon spectrum and thermal properties from given force constants (7 atoms): 3 s on 4 vCPUs (AMD EPYC).", "phonopy, phonon spectrum and thermal properties from given force constants (7 atoms): 10 s on 1 vCPU (Intel Xeon).", "phonopy, phonon density of states from given force constants (7 atoms): 4 s on 1 vCPU (Intel Xeon).", "phonopy, phonon dispersion from given force constants (7 atoms): 1 s on 1 vCPU (Intel Xeon).", "Together these used 23 vCPU-hours."]}}